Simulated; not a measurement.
{"formula": "TiMnIrSn", "space_group": "F-43m", "property": "lattice thermal conductivity", "of": {"temperature_K": 600}, "method": {"name": "the phonons' Boltzmann equation with three-phonon, four-phonon and isotope scattering but none by electrons or spins, and wave-like tunnelling between branches, on forces from r²SCAN", "program": "The DFT code, phono3py 4.13 and FourPhonon 1.3, with our own scripts for the force constants", "known_error": "In our test on six metals, against the lattice's part in published calculations that have the electrons' scattering, three came within 15% and three were about 2 to 4 times too high, and four carbides and nitrides that we checked for their high values were 4 to 9 times too high."}, "notes": ["The crystal is taken as perfectly ordered, and any mixing of its elements on one kind of site, as in a solid solution, would usually lower the conductivity, and greatly if their masses differ widely.", "The conductivity is a mean over directions, for the perfect lattice as it is at 0 K, whether or not that survives to this temperature.", "The force constants were fitted to the forces in 62 randomly displaced supercells, without the long-range forces of Born charges, which need a gap.", "In r²SCAN the crystal has no gap, or one of under 0.1 eV. Heat that electrons carry, which is most of a good metal's, is left out, and so is their scattering of phonons. In our test, InAs, InSb and black phosphorus, whose calculated gaps are under 0.1 eV, came within 13% of their measured conductivities. Cu, TiC and θ-TaN came within 15% of the lattice's part in published calculations that have that scattering, but W was 4 times as high. Al was about 2 to 3.5 times as high as published even without it. TiN, HfN, TaC and NbC, which were checked for their high values, were 4 to 9 times as high as published lattice parts.", "The strongest bonds set the cubic forces' share, which says little of a loosely held atom.", "The carriers' medians are weighted by the heat that each mode carries, and that of the free path needn't be the product of the other two. These medians follow whichever modes still carry the heat, so more scattering can raise them.", "Branches are counted from the lowest at each wavevector.", "The phonons' mesh has 3,375 wavevectors, and a listed mode's share of the heat is that of all its equivalent wavevectors together. The modes nearest Γ also stand for the longer waves that the mesh misses, so their shares, and those of the lowest frequencies, depend on the mesh.", "Tunnelling between branches is in the conductivity, and is left out of the shares of the heat and of the medians.", "The heat capacity and the diffusivity too are the vibrations' alone.", "The supercells' electrons are smeared by 0.2 eV, which weakens any anomaly that comes from the Fermi surface.", "Wavevectors q are in the reciprocal axes of the conventional cell.", "The values leave out spin–orbit coupling.", "The remaining notes are on the crystal's structure and ground state.", "r²SCAN can give a metal moments that are too large, or that the real one lacks, and can choose the wrong order."], "caution": "Some of these results are doubtful; see the notes after them.", "structure": {"cell": {"a": 6.339}, "sites": [["Ti", "4a", 0, 0, 0], ["Mn", "4c", 0.25, 0.25, 0.25], ["Ir", "4d", 0.75, 0.75, 0.75], ["Sn", "4b", 0.5, 0.5, 0.5]], "relaxed_in": "r²SCAN", "starting_structure": "a calculated one from the Open Quantum Materials Database"}, "values": {"conductivity_W_per_m_K": 1.8, "isotopically_pure_conductivity_W_per_m_K": 1.8, "conductivity_in_100_nm_grains_W_per_m_K": 1.5, "frequency_below_which_heat_is_carried_in_100_nm_grains_cm-1": {"50%": 44, "90%": 147}, "percent_of_heat_by_the_lowest_three_branches_in_100_nm_grains": 84, "lattice_thermal_diffusivity_mm2_per_s": 0.7, "isochoric_heat_capacity_MJ_per_m3_K": 2.57, "heat_carriers": {"median_free_path_nm": 11, "median_speed_km_per_s": 2.4, "median_lifetime_ps": 4.0, "percent_of_heat_capacity_that_carries_half_the_heat": 0.93}, "frequency_below_which_heat_is_carried_cm-1": {"50%": 40, "90%": 127}, "percent_of_heat_by_frequency_cm-1": {"0 to 20": 14, "20 to 40": 36, "40 to 60": 29, "60 to 80": 5, "80 to 100": 3, "100 to 120": 2, "120 to 140": 3, "140 to 160": 2, "160 to 180": 2, "over 180": 5}, "percent_of_heat_by_branch": {"1": 42, "2": 20, "3": 24, "4": 2, "5": 2, "6": 2, "7 to 12": 7}, "modes_that_carry_the_most_heat": [{"branch": 3, "at": "q = (1/15, 1/15, 1/15)", "equivalent_wavevectors": 8, "frequency_cm-1": 29, "speed_km_per_s": 4.6, "lifetime_ps": 13, "percent_of_heat": 5.3}, {"branch": 1, "at": "q = (1/5, 1/15, 1/15)", "equivalent_wavevectors": 24, "frequency_cm-1": 21, "speed_km_per_s": 2.9, "lifetime_ps": 15, "percent_of_heat": 4.9}, {"branch": 2, "at": "q = (2/15, 0, 0)", "equivalent_wavevectors": 6, "frequency_cm-1": 19, "speed_km_per_s": 2.7, "lifetime_ps": 40, "percent_of_heat": 3.8}, {"branch": 1, "at": "q = (2/15, 0, 0)", "equivalent_wavevectors": 6, "frequency_cm-1": 19, "speed_km_per_s": 2.7, "lifetime_ps": 40, "percent_of_heat": 3.8}, {"branch": 3, "at": "q = (1/5, 1/15, 1/15)", "equivalent_wavevectors": 24, "frequency_cm-1": 49, "speed_km_per_s": 4.1, "lifetime_ps": 5.5, "percent_of_heat": 3.6}, {"branch": 3, "at": "q = (2/15, 0, 0)", "equivalent_wavevectors": 6, "frequency_cm-1": 26, "speed_km_per_s": 3.7, "lifetime_ps": 19, "percent_of_heat": 3.5}, {"branch": 1, "at": "q = (4/15, 2/15, 0)", "equivalent_wavevectors": 24, "frequency_cm-1": 25, "speed_km_per_s": 3.6, "lifetime_ps": 7.1, "percent_of_heat": 3.2}, {"branch": 3, "at": "q = (2/15, 2/15, 0)", "equivalent_wavevectors": 12, "frequency_cm-1": 44, "speed_km_per_s": 4.2, "lifetime_ps": 7.7, "percent_of_heat": 2.9}], "heat_capacity_weighted_anharmonic_linewidth_percent_of_frequency": 6.2, "cubic_forces_at_classical_thermal_displacements_percent_of_harmonic": 27, "four_phonon_percent_of_heat_carrying_phonons_scattering": 15, "tunnelling_percent_of_conductivity": 16}, "ground_state": {"method": "r²SCAN", "program": "dft", "energy_above_hull_meV_per_atom": 126, "magnetic_order": "antiferromagnetic"}, "notes_on_the_results": {"notes": ["The forces are those of the antiferromagnetic state that was calculated, at 0 K. Its spins then have less symmetry than the crystal, so the fit averages the force constants over their domains, and misses the harmonic forces by 5.0%. Heat that the spins carry is left out, and so is their scattering of phonons. That scattering would lower the lattice's part, above all where the spins are disordered.", "The conductivity would be 15% higher without four-phonon scattering, and unchanged in the relaxation-time approximation.", "Our own correction for the longest sound waves, which phono3py's mesh samples poorly, gives 9% of the conductivity.", "The grains' walls are taken to scatter every phonon. The conductivity in grains includes 0.26 W/(m K) of tunnelling, which was calculated again with the walls' scattering added to the modes' widths.", "Tunnelling isn't calculated again for the mean values without four-phonon scattering and with one isotope of each element, but is held at 0.29 W/(m K).", "By the fitted force constants, the lowest optical mode at Γ is 136 cm⁻¹, with 48% of its kinetic energy on Ir, 35% on Mn and 13% on Sn; and the lowest mode of the waves that double the cell, at X, is 53 cm⁻¹, moving the atoms mostly across the wavevector, with 54% of its kinetic energy on Ir, 33% on Sn and 13% on Mn. A mode can be low because its atoms are heavy, so these shares needn't show which atom is held most loosely.", "At 600 K its phonons are strongly damped. Heat then also shifts their frequencies, which is left out, and can change the value by a third or more.", "A separate calculation of its harmonic spectrum, by frozen waves, found no imaginary mode at its own wavevectors.", "The remaining notes are on the crystal's structure and ground state.", "In its magnetic order, a distortion strains the crystal by up to 2.8%, which is averaged out in the structure that is given."]}, "run_times": {"this_property": ["Drawing of randomly displaced supercells: 1 s on 4 vCPUs (AMD EPYC).", "r²SCAN single point, 66 runs (spin-polarised): from 41 s (24 atoms, 48 k-points) to 6.7 min (40 atoms, 80 k-points) on 16 vCPUs, summing to 1.7 h.", "phono3py and FourPhonon, phonon Boltzmann transport with three-phonon scattering and randomly sampled four-phonon processes, after a fit of force constants to given forces (4 atoms, 3,375 three-phonon q-points): 5.1 min on 16 vCPUs (AMD EPYC).", "Together these used 28 vCPU-hours."]}}